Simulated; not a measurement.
{"formula": "MgFe2O4", "space_group": "Imma", "property": "surface energy and band edges", "of": {"face": "(1 1 0)", "termination": "half a plane of Fe, with MgFeO4 at 1.05 Å beneath it as cut"}, "method": {"name": "r²SCAN+U (U = 2.5 eV on Fe) on a slab, with HSE06 for the band edges that are marked so", "program": "dft", "known_error": "Magnets with a gap are untested, and on ten faces of other crystals ionisation energies were on average 0.8 eV too low in r²SCAN and 0.4 eV off in HSE06, and up to 1.7 and 1.1 too low. No slab in those tests had a U."}, "notes": ["The slab was started in the crystal's magnetic order, and no other was tried at the face.", "The band edges are the crystal's own, and leave out the face's states in the gap.", "The moments are sizes, for each element's outermost atoms, however deep those lie. Each is within a sphere whose radius is about 0.4 of its atom's shortest bond, so a change in that bond at the face changes the value by that alone.", "The cut leaves half of one plane on each side, and a face that ends in a whole plane can have very different values.", "The cut breaks 11.4 Fe–O (1.89 to 2.04 Å) and 5.7 Mg–O (2.06 Å) bonds per nm², for the two new faces together.", "With a U, the d or f electrons at a face may have several states, and no other was sought.", "The slab is bare and stoichiometric. A learned potential (PET-OMat) chose its cut and starting positions, from which r²SCAN+U relaxed it, with its middle held. A reconstruction may have been missed.", "The remaining notes are on the crystal's structure and ground state.", "In our tests on oxides, the gap in r²SCAN with a U missed measured ones by 0.5 eV on average, and was about as often too wide as too narrow.", "r²SCAN+U can choose the wrong magnetic order, or give one to a crystal that really has none."], "caution": "Some of these results are doubtful; see the notes after them.", "structure": {"cell": {"a": 5.928, "b": 5.93, "c": 8.367}, "sites": [["Mg", "4a", 0, 0, 0], ["Fe", "4c", 0.25, 0.25, 0.25], ["Fe", "4e", 0, 0.25, 0.6194], ["O", "8h", 0, 0.0133, 0.2483], ["O", "8i", 0.2406, 0.25, 0.0117]], "relaxed_in": "r²SCAN+U (U = 2.5 eV on Fe)", "starting_structure": "a calculated one from the Materials Project", "slab": {"atoms": 140, "thickness_A": 21.0, "surface_cell": {"a": 8.37, "b": 8.38, "gamma": 90.0}}}, "values": {"surface_energy_J_per_m2": 1.46, "ionisation_energy_eV": 5.6, "electron_affinity_eV": 3.77, "ionisation_energy_hse06_eV": 6.24, "electron_affinity_hse06_eV": 3.52, "gap_at_face_eV": 0.88, "filled_surface_states_above_valence_top_eV": 0.23, "empty_surface_states_below_conduction_bottom_eV": 0.72, "tensile_surface_stress_averaged_over_directions_N_per_m": 0.7, "outer_atoms_move_out_from_slab_middle_A": {"Fe": -0.78}, "moment_within_spheres_of_topmost_atoms_μB": {"Fe": 3.21}, "their_moment_within_spheres_in_the_crystal_μB": {"Fe": 3.78}}, "ground_state": {"method": "r²SCAN+U", "program": "dft", "energy_above_hull_meV_per_atom": 0, "magnetic_order": "ferrimagnetic"}, "notes_on_the_results": {"notes": ["Relaxing moves Fe atoms by up to 1.1 Å, so the values are of a face that has rearranged, and may no longer end as it was cut."]}, "run_times": {"this_property": ["The learned potential PET-OMat, first guess at the structure, which DFT may not use (14 atoms): 9 s on 4 vCPUs (AMD EPYC).", "The learned potential PET-OMat, screening and relaxations of candidate slabs, 3 runs (at most 96 atoms): from 2.2 min (1 face) to 5.3 min (12 faces) on 16 vCPUs, summing to 12 min.", "r²SCAN+U single point, 26 runs (spin-polarised): from 19 s (28 atoms, 40 k-points) to 51 min (70 atoms, 100 k-points, cell with vacuum) on 16 vCPUs (Intel Xeon), summing to 2.3 h.", "r²SCAN+U single point, 4 runs (14 atoms, spin-polarised): from 23 s (80 k-points) to 54 s (225 k-points) on 4 vCPUs (Intel Xeon), summing to 2.3 min.", "r²SCAN+U relaxation in a fixed cell, 11 runs (spin-polarised, cell with vacuum): from 36 s (42 atoms, 9 k-points, 5 steps) to 14 min (140 atoms, 9 k-points, 6 steps) on 16 vCPUs (Intel Xeon), summing to 44 min.", "r²SCAN+U single point with band energies, 5 runs (spin-polarised, cell with vacuum): from 6.5 min (70 atoms, 16 k-points, bands at 28 k-points) to 19 min (140 atoms, 16 k-points, bands at 16 k-points) on 16 vCPUs (Intel Xeon), summing to 54 min.", "r²SCAN+U single point with band energies (14 atoms, 48 k-points, bands at 1 k-point, spin-polarised): 14 s on 4 vCPUs (Intel Xeon).", "HSE06 single point, 6 runs (spin-polarised): from 19 s (14 atoms, 48 k-points) to 16 min (84 atoms, 6 k-points, cell with vacuum) on 16 vCPUs (Intel Xeon), summing to 46 min.", "Together these used 79 vCPU-hours.", "These runs were for 6 cuts of its faces together."]}}